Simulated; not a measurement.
{"formula": "Ba2MgPt4Sn3", "space_group": "P-4m2", "property": "electric field gradients and quadrupole couplings", "method": {"name": "r²SCAN", "program": "dft", "known_error": "These runs use's own PAW data, which differ from the ground state's."}, "notes": ["The gradients are for atoms at rest. Vzz is the tensor's principal value of largest size. A coupling is the size of eQVzz/h, for the isotope's tabulated quadrupole moment Q (Stone, IAEA, INDC(NDS)-0833, 2021). A site's number counts its element's sites in the structure's order.", "Spin–orbit coupling is left out, which can move the gradients at and beside Pt and Sn. In our tests it moved some heavy elements' by next to nothing, and Bi's in Bi₂Se₃ by over half."], "caution": "Some of these results are doubtful; see the notes after them.", "values": {"sites": {"Ba": {"Vzz_1e21_V_per_m2": -3.17, "asymmetry": 0.11, "isotope": "137Ba", "quadrupole_coupling_size_MHz": 18.1, "highest_NQR_line_MHz": 9.06}, "Mg": {"Vzz_1e21_V_per_m2": 1.27, "asymmetry": 0.0, "isotope": "25Mg", "quadrupole_coupling_size_MHz": 6.11, "highest_NQR_line_MHz": 1.83}, "Pt1": {"Vzz_1e21_V_per_m2": 10.1, "asymmetry": 0.0, "Vzz_axis": "along c"}, "Pt2": {"Vzz_1e21_V_per_m2": 7.64, "asymmetry": 0.0, "Vzz_axis": "along c"}, "Pt3": {"Vzz_1e21_V_per_m2": 22.9, "asymmetry": 0.26, "Vzz_axis": "at right angles to c"}, "Sn1": {"Vzz_1e21_V_per_m2": -3.28, "asymmetry": 0.0}, "Sn2": {"Vzz_1e21_V_per_m2": -2.32, "asymmetry": 0.19}}}, "structure": {"cell": {"a": 4.709, "c": 10.818}, "sites": [["Ba", "2g", 0, 0.5, 0.2544], ["Mg", "1a", 0, 0, 0], ["Pt", "1c", 0.5, 0.5, 0.5], ["Pt", "1d", 0, 0, 0.5], ["Pt", "2g", 0, 0.5, 0.873], ["Sn", "1b", 0.5, 0.5, 0], ["Sn", "2g", 0, 0.5, 0.6217]], "relaxed_in": "r²SCAN", "starting_structure": "a calculated one from the Alexandria database"}, "ground_state": {"method": "r²SCAN", "program": "dft", "energy_above_hull_meV_per_atom": 51, "magnetic_order": "none"}, "notes_on_the_results": {"notes": ["By Löwdin's projections in the DFT code, Pt1's d orbitals hold 9.12 electrons, and dxy + dx²−y² − (dxz + dyz)/2 − dz² is −0.04, with z along the axis of Vzz; Pt2's d orbitals hold 9.12 electrons, and dxy + dx²−y² − (dxz + dyz)/2 − dz² is −0.02, with z along the axis of Vzz; Pt3's d orbitals hold 9.23 electrons, and dxy + dx²−y² − (dxz + dyz)/2 − dz² is −0.10, with z along the axis of Vzz. These counts move charge from anions to cations, so they compare only between sites with like neighbours, and to about 0.03 electron. A positive imbalance makes Vzz more positive, but uneven p orbitals, which aren't counted, often outweigh it.", "The gradient at Pt1, Pt2 and Pt3 is what is left of large parts that cancel.", "At Ba, Mg, Sn1 and Sn2, a coarser mesh of k-points may change the gradient by up to a quarter, or by 0.04 × 10²¹ V/m² where it is small.", "We haven't compared a gradient at Pt1, Pt2 and Pt3 with measurement, so the known error doesn't cover it."]}, "run_times": {"this_property": ["r²SCAN single point with electric field gradients (10 atoms, 1,620 k-points): 93 s on 4 vCPUs (Intel Xeon).", "r²SCAN single point with electric field gradients on a coarser k-mesh as a check (10 atoms, 768 k-points): 1.9 min on 4 vCPUs (Intel Xeon).", "r²SCAN single point (10 atoms, 384 k-points): 52 s on 4 vCPUs (AMD EPYC).", "Together these used 17 vCPU-minutes."]}}